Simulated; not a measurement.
{"formula": "Sc3Au2Al", "space_group": "P4/mmm", "property": "Bader charges", "method": {"name": "r²SCAN, with Bader's analysis of the density", "program": "our DFT code", "known_error": "In our tests on over 100 crystals, our DFT code's and VASP's mean charges of an element differed by 0.01 e in the median, and by about 0.3 e at most, in perchlorates, where our DFT code's match a calculation with all the electrons."}, "notes": ["Sites are numbered by element in the order of the structure's list, and are given only where an element's atoms differ by 0.05 e or more.", "A Bader charge is not an oxidation state: in a salt it's usually smaller, and in an alloy it also counts how the atoms share the space.", "Our own script averages the atoms' charges, and gives any maximum of the density on a bond between two like atoms of a non-metal or metalloid to those atoms.", "Electrons between the atoms, as in an electride, count as an atom's unless the density has a maximum there.", "The values leave out spin–orbit coupling."], "values": {"mean_charges_e": {"Sc": 1.55, "Au": -1.75, "Al": -1.15}, "charges_of_unlike_sites_e": {"Sc1": 1.65, "Sc2": 1.5}, "mean_basin_volumes_Å3": {"Sc": 11.5, "Au": 28.3, "Al": 25.2}}, "structure": {"cell": {"a": 3.382, "c": 10.178}, "sites": [["Sc", "1a", 0, 0, 0], ["Sc", "2g", 0, 0, 0.3314], ["Au", "2h", 0.5, 0.5, 0.1766], ["Al", "1d", 0.5, 0.5, 0.5]], "relaxed_in": "r²SCAN", "starting_structure": "a calculated one from the Alexandria database"}, "ground_state": {"method": "r²SCAN", "program": "our DFT code", "energy_above_hull_meV_per_atom": 39, "magnetic_order": "none"}, "run_times": {"this_property": ["Our DFT code, r²SCAN single point with Bader charges (6 atoms, 726 k-points): 15 s on 4 vCPUs (AMD EPYC)."]}}